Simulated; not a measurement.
{"formula": "Tl2U2SnTe6", "space_group": "C2/m", "property": "magnetic ground state among collinear orders", "method": {"name": "r²SCAN+rVV10", "program": "dft", "known_error": "On compounds of Ce, Yb and the actinides in our tests, it told rightly whether a magnet has a net moment or is an antiferromagnet in 29 of 41, and gave moments to 30 of 43 that have no magnetic order. Its competing phases and elements may have used any of our builds. Put on one zero, their energies agreed within 0.13 meV per atom in nine of ten, but about one magnetic run in fifty ended in another state."}, "notes": ["The moments are spins alone, and a site's is that within a sphere whose radius is about 0.4 of its atom's shortest bond.", "A label such as Te1 counts that element's sites, in the structure's order.", "The values with spin–orbit coupling rest on a further run, with no atom moved and the spins started along c. All the others leave it out. A small change in an actinide's spin doesn't show that the coupling matters little.", "The polarisation is averaged over about 0.1 eV.", "A partly filled 5f shell has several states in r²SCAN, and a calculation can end in one that is up to 0.1 eV per atom above the lowest, with another gap and another ranking of the magnetic orders.", "The moments on uranium are the spins alone, without the orbital moment, which opposes the spin and is usually as large or larger. The real moments on uranium, and their order, may be quite different, or they may vanish.", "r²SCAN+rVV10 can give a metal moments that are too large, or that the real one lacks, and can choose the wrong order."], "caution": "Some of these results are doubtful; see the notes after them.", "values": {"magnetic_order": "ferromagnetic", "kind_of_order_is_decided_in_this_method": false, "net_moment_μB_per_formula_unit": 4.0, "magnetisation_T": 0.11, "site_moments_μB": {"U": 2.24, "Te1": -0.1, "Te2": -0.1}, "spin_polarisation_at_fermi_level_percent": 100, "whole_band_gap_of_the_insulating_spin_eV": 1.57, "with_spin_orbit": {"sizes_of_spin_moments_μB": {"U": 2.07}, "net_spin_moment_μB_per_formula_unit": 3.84}, "without_it_on_the_same_k_points": {"sizes_of_spin_moments_μB": {"U": 2.14}, "net_spin_moment_μB_per_formula_unit": 4.0}, "list_of_orders": [{"order": "spins opposed in none of the U–U pairs at 4.44 Å, all at 4.48 Å and none at 8.31 Å", "energy_meV_per_magnetic_atom": -42}, {"order": "spins opposed in half of the U–U pairs at 4.44 Å, none at 4.48 Å and none at 8.31 Å", "energy_meV_per_magnetic_atom": -33}, {"order": "spins opposed in half of the U–U pairs at 4.44 Å, none at 4.48 Å and all at 8.31 Å", "energy_meV_per_magnetic_atom": -32}, {"order": "spins opposed in none of the U–U pairs at 4.44 Å, all at 4.48 Å and all at 8.31 Å", "energy_meV_per_magnetic_atom": -7.4}, {"order": "parallel spins", "energy_meV_per_magnetic_atom": 0}, {"order": "spins opposed in all of the U–U pairs at 4.44 Å, none at 4.48 Å and all at 8.31 Å", "energy_meV_per_magnetic_atom": 39}]}, "structure": {"cell": {"a": 7.737, "b": 13.322, "c": 8.313, "beta": 107.3}, "sites": [["Tl", "4g", 0, 0.1622, 0], ["U", "4h", 0, 0.332, 0.5], ["Sn", "2c", 0, 0, 0.5], ["Te", "4i", 0.2797, 0, 0.2819], ["Te", "8j", 0.2455, 0.171, 0.7195]], "relaxed_in": "r²SCAN+rVV10", "starting_structure": "a calculated one from the Alexandria database"}, "ground_state": {"method": "r²SCAN+rVV10", "program": "dft", "energy_above_hull_meV_per_atom": 37}, "notes_on_the_results": {"notes": ["By their coarse meshes of k-points, the list's energies can be several meV off.", "The magnetic order is undecided, since the states that were compared may fill their orbitals differently. The values are for the one that ends lowest.", "This is the lowest state found from 13 collinear starts. The list's distances and energies, per U, are from rougher runs with fewer k-points, on the structure relaxed from parallel spins. With the two compared states relaxed and with the full k-points, the best other state lies 7.4 meV per U higher. The list leaves out further states, from −2.0 up.", "The rougher runs and the final ones disagree by far more than their k-points explain, so they probably reached different fillings of the orbitals. So the differences from parallel spins in the list aren't couplings of the spins, and the order is in doubt.", "It is a half-metal, with its gap in the minority spin. DFT can miss strong correlation in the 5f bands of uranium, so the real states at the Fermi level may be quite different.", "The ground state's bands, in r²SCAN+rVV10, touch or overlap only slightly, and that functional can close a real gap.", "Spin–orbit coupling takes the ground state's density of states at the Fermi level from 0.13 to 0.31 per eV per atom."]}}